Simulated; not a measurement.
{"material": "VNi₃ on GaN(0001)", "family": "contacts to nitride semiconductors", "design": {"semiconductor": "GaN", "face": "(0001)", "contact": "VNi3"}, "name": "VNi₃ on GaN(0001)", "semiconductor": "GaN", "semiconductor_face": "(0001)", "contact": "VNi3", "contact_structure": "relaxed from COD 1537762", "contact_space_group": "I4/mmm", "spin": "none, so any magnetic order is left out", "terminating_element": null, "segregated_element": null, "method": "Periodic cells of alternating semiconductor and contact, each with two interfaces and its own orientation of the contact, which takes the strain. The learned potential PET-MAD chose each cell's endings and arrangement. Our DFT code then relaxed all but the semiconductor's middle in r²SCAN (PAW, 480 eV). A barrier joins r²SCAN's Fermi level to the bulk's HSE06 band edges through the electrostatic potential in that middle, with spin–orbit coupling in the valence edge. It is the named face's, and the interface energy is the mean of that face's and the opposite one's. The interface energy is against the bulk semiconductor and the strained contact, whose strain energy is the learned potential's, at the chemical potentials given, and against the pure element for any added atoms. A relaxation has settled once its forces are under 0.12 eV/Å and the next step promises under 0.03 eV, or once they are under 0.35 eV/Å and two steps have gained under 0.03 eV.", "check_against_measurements": {"summary": "This method failed its comparison with measurements on such contacts. Against published electron barriers of 13 contacts on GaN and AlN, it was 1.16 eV off (root mean square), though studies of n-type and p-type layers differ by more than that among themselves. Within one study, the difference between two contacts was 1.00 eV off, which is worse than the 0.42 eV of predicting none. AlGaN₂, BN, most compounds and interface energies are unchecked. That comparison came before the search was made to favour stoichiometric faces, and a rerun of most of its cases was still worse than predicting none. The calculated gaps of GaN and AlN are 3.15 and 5.61 eV, against a measured 3.43 (Liu et al., MRS Proceedings) and 6.02 (Physical Review B 82, 075208, 2010). So these values are this method's, and aren't known to be a real contact's.", "properties": {}}, "notes": ["on this polar face the barrier is rough, as the potential's slope in the semiconductor's middle is followed in a straight line to the face", "every interface is clean and at 0 K; the search lets the outer 3 to 4 Å of each crystal mix, which for a reactive metal can take up most or all of the contact, as that may be only 11 Å thick", "the search is short and can miss the lowest arrangement, and the barriers have no image lowering or band bending", "the k-mesh is shifted to leave out the zone's centre, so states at a band's very edge aren't sampled; a negative barrier means that the Fermi level lies in the band, and its size is rough", "VASP supplied the band edges' small steps from the k-mesh to the true extrema, and the spin–orbit shift", "the search could add or remove outer atoms, so the element that meets the contact needn't be the one that usually ends this face"], "electron_barrier_eV": 0.74, "hole_barrier_eV": 2.41, "hse06_band_gap_eV": 3.15, "interface_energy_J_per_m2": 1.58, "values_are": "means over the cells", "cells_without_a_result": 0, "barrier_standard_error_eV": 0.19, "barrier_standard_error_is": "from the 0.27 eV by which such a contact's cells usually scatter", "chemical_potentials_against_the_elements_eV": {"Ga": -0.65, "N": -0.65, "V": -0.45, "Ni": -0.15}, "cells": [{"contact_face": "(110)", "contact_strains_percent": [2.9, -2.7], "area_angstrom2": 70.4, "formula": "Ga72N71Ni59V22", "electron_barrier_eV": 0.8, "hole_barrier_eV": 2.36, "interface_energy_J_per_m2": 1.58, "rough_electron_barrier_at_the_opposite_face_eV": 1.0, "k_mesh": [4, 4, 1], "largest_force_eV_per_angstrom": 0.099, "relaxation_settled": true, "thickest_mixed_layer_angstrom": 0.0, "contact_atoms": 81, "contact_atoms_over_3.6_angstrom_from_the_semiconductors": 47, "structure_from_the_learned_potential": {"lattice_angstrom": [[-1.594, 8.284, 0.0], [-7.971, -2.761, 0.0], [-0.076, -2.682, 36.562]], "species": ["Ni", "Ni", "Ni", "Ni", "Ni", "Ni", "Ni", "Ni", "Ni", "V", "V", "V", "V", "Ni", "Ni", "Ni", "Ni", "Ni", "Ni", "Ni", "Ni", "Ni", "Ni", "Ga", "Ga", "Ga", "Ga", "Ga", "Ga", "Ga", "Ga", "N", "N", "N", "N", "N", "N", "N", "N", "Ga", "Ga", "Ga", "Ga", "Ga", "Ga", "Ga", "Ga", "N", "N", "N", "N", "N", "N", "N", "N", "Ga", "Ga", "Ga", "Ga", "Ga", "Ga", "Ga", "Ga", "N", "N", "N", "N", "N", "N", "N", "N", "Ga", "Ga", "Ga", "Ga", "Ga", "Ga", "Ga", "Ga", "N", "N", "N", "N", "N", "N", "N", "N", "Ga", "Ga", "Ga", "Ga", "Ga", "Ga", "Ga", "Ga", "N", "N", "N", "N", "N", "N", "N", "N", "Ga", "Ga", "Ga", "Ga", "Ga", "Ga", "Ga", "Ga", "N", "N", "N", "N", "N", "N", "N", "N", "Ga", "Ga", "Ga", "Ga", "Ga", "Ga", "Ga", "Ga", "N", "N", "N", "N", "N", "N", "N", "N", "Ga", "Ga", "Ga", "Ga", "Ga", "Ga", "Ga", "Ga", "N", "N", "N", "Ga", "Ga", "N", "N", "N", "Ga", "N", "Ga", "Ga", "Ga", "N", "Ga", "Ga", "N", "N", "V", "N", "V", "N", "N", "V", "V", "N", "N", "Ni", "V", "Ni", "V", "Ni", "Ni", "Ni", "Ni", "Ni", "Ni", "Ni", "Ni", "Ni", "Ni", "Ni", "V", "Ni", "Ni", "V", "Ni", "V", "V", "Ni", "Ni", "Ni", "Ni", "Ni", "Ni", "Ni", "Ni", "Ni", "Ni", "Ni", "Ni", "V", "V", "V", "V", "Ni", "Ni", "Ni", "Ni", "Ni", "Ni", "Ni", "Ni", "Ni", "Ni", "Ni", "Ni", "V", "V", "V", "V"], "cartesian_positions_angstrom": [[-4.994, 3.832, -16.57], [-1.425, 7.236, -16.569], [-6.775, 2.104, -16.579], [-7.612, 6.197, -16.579], [-0.614, 3.092, -16.575], [-4.21, -0.31, -16.578], [-2.41, 1.391, -16.532], [-3.211, 5.536, -16.491], [-6.402, 0.008, -15.459], [-4.54, 1.803, -15.39], [-0.282, 0.983, -15.384], [-8.858, 2.354, -15.345], [-5.53, 5.948, -15.343], [-7.189, 4.151, -15.225], [-2.708, 3.483, -15.177], [-2.112, -0.694, -15.171], [-1.432, 7.053, -14.199], [-4.975, 4.0, -14.197], [-6.247, -1.976, -14.125], [-6.54, 1.988, -14.122], [-4.437, -0.282, -14.105], [-8.362, 0.32, -14.099], [-2.409, 1.398, -14.017], [-3.21, 5.534, -13.835], [-6.136, 5.533, -12.72], [-8.252, 2.748, -12.708], [-6.4, -0.007, -12.691], [-4.635, 2.33, -12.658], [-0.157, 0.402, -12.638], [-2.944, -0.168, -12.448], [-1.859, 2.934, -12.424], [-6.337, 5.504, -10.778], [-8.004, 2.778, -10.764], [-4.75, 2.682, -10.725], [-6.38, -0.003, -10.724], [-0.026, 0.074, -10.711], [-3.173, 5.53, -10.695], [-3.148, -0.04, -10.582], [-1.634, 2.803, -10.562], [-7.97, 4.631, -10.138], [-4.715, 4.587, -10.127], [-6.397, 1.853, -10.095], [-4.788, -0.95, -10.059], [-7.972, -0.881, -10.006], [-3.137, 7.298, -10.009], [-1.636, 4.675, -10.006], [-3.196, 1.812, -9.956], [-7.97, 4.61, -8.172], [-6.384, 1.846, -8.142], [-4.784, 4.588, -8.145], [-4.786, -0.927, -8.119], [-7.966, -0.91, -8.082], [-3.17, 7.364, -8.069], [-1.584, 4.612, -8.07], [-3.191, 1.834, -8.045], [-6.372, 5.51, -7.485], [-3.198, 5.514, -7.455], [-7.965, 2.779, -7.467], [-6.368, 0.012, -7.457], [-4.797, 2.768, -7.457], [-9.549, 5.524, -7.454], [-3.183, -0.017, -7.442], [-1.59, 2.772, -7.433], [-6.372, 0.005, -5.514], [-7.966, 2.768, -5.519], [-3.189, -0.006, -5.502], [-4.788, 2.762, -5.512], [-6.377, 5.52, -5.531], [0.009, 0.0, -5.51], [-1.592, 2.762, -5.496], [-3.193, 5.519, -5.507], [-7.966, -0.919, -4.865], [-1.592, 4.607, -4.867], [-4.782, -0.925, -4.868], [-6.377, 1.844, -4.864], [-7.965, 4.604, -4.865], [-3.184, 7.361, -4.867], [-3.191, 1.84, -4.867], [-4.785, 4.603, -4.866], [-7.971, -0.92, -2.917], [-1.594, 4.602, -2.917], [-4.783, -0.92, -2.917], [-6.377, 1.841, -2.917], [-7.971, 4.602, -2.917], [-3.188, 7.363, -2.917], [-3.188, 1.841, -2.917], [-4.783, 4.602, -2.917], [-6.377, 0.0, -2.277], [-7.971, 2.761, -2.277], [-3.188, 0.0, -2.277], [-4.783, 2.761, -2.277], [-6.377, 5.522, -2.277], [0.0, 0.0, -2.277], [-1.594, 2.761, -2.277], [-3.188, 5.522, -2.277], [-6.377, 0.0, -0.32], [-7.971, 2.761, -0.32], [-3.188, 0.0, -0.32], [-4.783, 2.761, -0.32], [-6.377, 5.522, -0.32], [0.0, 0.0, -0.32], [-1.594, 2.761, -0.32], [-3.188, 5.522, -0.32], [-7.971, -0.92, 0.32], [-1.594, 4.602, 0.32], [-4.783, -0.92, 0.32], [-6.377, 1.841, 0.32], [-7.971, 4.602, 0.32], [-3.188, 7.363, 0.32], [-3.188, 1.841, 0.32], [-4.783, 4.602, 0.32], [-7.971, -0.92, 2.277], [-1.594, 4.602, 2.277], [-4.783, -0.92, 2.277], [-6.377, 1.841, 2.277], [-7.971, 4.602, 2.277], [-3.188, 7.363, 2.277], [-3.188, 1.841, 2.277], [-4.783, 4.602, 2.277], [-6.377, 0.0, 2.917], [-7.971, 2.761, 2.917], [-3.188, 0.0, 2.917], [-4.783, 2.761, 2.917], [-6.377, 5.522, 2.917], [0.0, 0.0, 2.917], [-1.594, 2.761, 2.917], [-3.188, 5.522, 2.917], [-6.371, -0.003, 4.881], [-7.969, 2.756, 4.881], [-3.202, -0.006, 4.89], [-4.782, 2.778, 4.881], [-6.383, 5.519, 4.868], [0.0, -0.005, 4.887], [-1.594, 2.748, 4.884], [-3.184, 5.534, 4.887], [-7.959, -0.926, 5.496], [-1.594, 4.592, 5.484], [-4.792, -0.944, 5.522], [-6.368, 1.839, 5.486], [-7.962, 4.6, 5.506], [-3.195, 7.378, 5.512], [-3.202, 1.838, 5.493], [-4.79, 4.628, 5.501], [-4.787, 4.674, 7.456], [-4.812, -0.967, 7.485], [-3.226, 1.843, 7.467], [-7.962, 2.737, 8.044], [-6.358, 0.014, 8.098], [-3.209, 7.4, 7.5], [-6.351, 1.848, 7.456], [-7.966, 4.58, 7.467], [-1.609, 2.696, 8.04], [-1.591, 4.565, 7.457], [-3.18, 5.548, 8.059], [-4.782, 2.858, 8.042], [-3.244, -0.01, 8.106], [-7.948, -0.935, 7.475], [-1.571, 8.25, 8.088], [-6.4, 5.508, 8.306], [-3.672, 0.089, 10.002], [-2.82, 5.558, 9.973], [-1.523, 4.289, 10.472], [-4.902, 3.232, 10.039], [-7.877, -0.977, 10.602], [-1.561, 2.482, 10.033], [0.126, -0.021, 10.064], [-6.587, 3.833, 10.586], [-4.889, 1.435, 10.491], [-7.973, 2.643, 10.037], [-6.327, 0.093, 10.121], [-2.442, 0.908, 11.131], [-4.693, -1.047, 11.196], [-4.12, 4.806, 11.088], [-2.118, 6.852, 11.155], [-7.178, 1.449, 11.398], [-8.04, 5.538, 11.415], [-4.11, 7.004, 12.519], [-5.958, 5.251, 12.583], [-3.296, 2.845, 12.568], [-6.814, -0.627, 12.698], [-7.737, 3.514, 12.682], [-1.507, 4.598, 12.645], [-0.651, 0.481, 12.69], [-5.042, 1.086, 12.687], [-5.493, 3.173, 13.748], [-3.733, 4.921, 13.742], [-1.933, 6.66, 13.791], [-1.094, 2.548, 13.769], [-2.844, 0.794, 13.785], [-4.643, -0.959, 13.806], [-8.056, 5.594, 13.882], [-7.269, 1.458, 13.897], [-7.684, 3.532, 15.104], [-4.082, 6.992, 15.052], [-6.858, -0.607, 15.111], [-3.293, 2.857, 15.035], [-5.869, 5.252, 15.063], [-0.693, 0.444, 15.098], [-5.067, 1.112, 15.097], [-1.512, 4.594, 15.087], [-3.684, 4.923, 16.3], [-8.062, 5.609, 16.324], [-2.888, 0.785, 16.308], [-7.274, 1.468, 16.331], [-4.667, -0.952, 16.287], [-1.107, 2.516, 16.242], [-5.472, 3.189, 16.237], [-1.905, 6.648, 16.282], [-5.86, 5.262, 17.523], [-0.707, 0.438, 17.535], [-5.081, 1.134, 17.536], [-1.492, 4.568, 17.535], [-4.081, 6.993, 17.551], [-6.879, -0.598, 17.543], [-3.288, 2.853, 17.544], [-7.661, 3.533, 17.542], [-1.894, 6.634, 18.758], [-4.673, -0.931, 18.755], [-1.104, 2.498, 18.775], [-5.468, 3.208, 18.774], [-2.894, 0.799, 18.841], [-7.271, 1.468, 18.822], [-3.678, 4.905, 18.836], [-8.067, 5.61, 18.755]]}, "structure_relaxed_in_r2scan": {"lattice_angstrom": [[-1.594, 8.284, 0.0], [-7.971, -2.761, 0.0], [-0.081, -2.673, 36.586]], "species": ["Ni", "Ni", "Ni", "Ni", "Ni", "Ni", "Ni", "Ni", "Ni", "V", "V", "V", "V", "Ni", "Ni", "Ni", "Ni", "Ni", "Ni", "Ni", "Ni", "Ni", "Ni", "Ga", "Ga", "Ga", "Ga", "Ga", "Ga", "Ga", "Ga", "N", "N", "N", "N", "N", "N", "N", "N", "Ga", "Ga", "Ga", "Ga", "Ga", "Ga", "Ga", "Ga", "N", "N", "N", "N", "N", "N", "N", "N", "Ga", "Ga", "Ga", "Ga", "Ga", "Ga", "Ga", "Ga", "N", "N", "N", "N", "N", "N", "N", "N", "Ga", "Ga", "Ga", "Ga", "Ga", "Ga", "Ga", "Ga", "N", "N", "N", "N", "N", "N", "N", "N", "Ga", "Ga", "Ga", "Ga", "Ga", "Ga", "Ga", "Ga", "N", "N", "N", "N", "N", "N", "N", "N", "Ga", "Ga", "Ga", "Ga", "Ga", "Ga", "Ga", "Ga", "N", "N", "N", "N", "N", "N", "N", "N", "Ga", "Ga", "Ga", "Ga", "Ga", "Ga", "Ga", "Ga", "N", "N", "N", "N", "N", "N", "N", "N", "Ga", "Ga", "Ga", "Ga", "Ga", "Ga", "Ga", "Ga", "N", "N", "N", "Ga", "Ga", "N", "N", "N", "Ga", "N", "Ga", "Ga", "Ga", "N", "Ga", "Ga", "N", "N", "V", "N", "V", "N", "N", "V", "V", "N", "N", "Ni", "V", "Ni", "V", "Ni", "Ni", "Ni", "Ni", "Ni", "Ni", "Ni", "Ni", "Ni", "Ni", "Ni", "V", "Ni", "Ni", "V", "Ni", "V", "V", "Ni", "Ni", "Ni", "Ni", "Ni", "Ni", "Ni", "Ni", "Ni", "Ni", "Ni", "Ni", "V", "V", "V", "V", "Ni", "Ni", "Ni", "Ni", "Ni", "Ni", "Ni", "Ni", "Ni", "Ni", "Ni", "Ni", "V", "V", "V", "V"], "cartesian_positions_angstrom": [[-4.984, 3.829, -16.578], [-1.432, 7.24, -16.574], [-6.777, 2.104, -16.577], [-7.607, 6.198, -16.577], [-0.61, 3.09, -16.583], [-4.213, -0.308, -16.586], [-2.41, 1.392, -16.544], [-3.211, 5.539, -16.52], [-6.4, 0.007, -15.444], [-4.55, 1.795, -15.38], [-0.271, 0.988, -15.374], [-8.874, 2.353, -15.351], [-5.507, 5.951, -15.354], [-7.19, 4.149, -15.24], [-2.723, 3.479, -15.23], [-2.1, -0.686, -15.209], [-1.423, 7.056, -14.177], [-4.985, 3.998, -14.178], [-6.235, -1.992, -14.105], [-6.551, 1.998, -14.097], [-4.427, -0.311, -14.093], [-8.375, 0.341, -14.092], [-2.417, 1.406, -14.033], [-3.208, 5.532, -13.91], [-6.089, 5.551, -12.728], [-8.296, 2.737, -12.713], [-6.403, -0.007, -12.703], [-4.638, 2.345, -12.646], [-0.154, 0.398, -12.631], [-2.955, -0.096, -12.433], [-1.838, 2.87, -12.406], [-6.333, 5.507, -10.785], [-8.011, 2.781, -10.77], [-4.75, 2.684, -10.715], [-6.384, -0.003, -10.726], [-0.031, 0.077, -10.703], [-3.177, 5.53, -10.674], [-3.153, -0.036, -10.562], [-1.638, 2.8, -10.538], [-7.971, 4.634, -10.156], [-4.72, 4.586, -10.127], [-6.404, 1.853, -10.108], [-4.794, -0.95, -10.066], [-7.972, -0.88, -10.003], [-3.141, 7.298, -10.009], [-1.639, 4.675, -10.006], [-3.201, 1.813, -9.942], [-7.971, 4.612, -8.172], [-6.387, 1.846, -8.14], [-4.788, 4.587, -8.133], [-4.789, -0.926, -8.114], [-7.968, -0.909, -8.073], [-3.172, 7.365, -8.059], [-1.585, 4.612, -8.059], [-3.194, 1.834, -8.028], [-6.376, 5.509, -7.489], [-3.2, 5.514, -7.459], [-7.966, 2.78, -7.472], [-6.37, 0.013, -7.461], [-4.803, 2.768, -7.458], [-9.549, 5.523, -7.458], [-3.186, -0.02, -7.444], [-1.591, 2.773, -7.433], [-6.373, 0.006, -5.511], [-7.967, 2.77, -5.516], [-3.19, -0.006, -5.498], [-4.79, 2.762, -5.507], [-6.378, 5.521, -5.528], [0.009, 0.001, -5.507], [-1.593, 2.762, -5.49], [-3.194, 5.519, -5.504], [-7.967, -0.92, -4.868], [-1.593, 4.608, -4.871], [-4.784, -0.925, -4.87], [-6.379, 1.844, -4.867], [-7.966, 4.604, -4.868], [-3.185, 7.361, -4.87], [-3.192, 1.84, -4.87], [-4.787, 4.603, -4.87], [-7.971, -0.92, -2.917], [-1.594, 4.602, -2.917], [-4.783, -0.92, -2.917], [-6.377, 1.841, -2.917], [-7.971, 4.602, -2.917], [-3.188, 7.363, -2.917], [-3.188, 1.841, -2.917], [-4.783, 4.602, -2.917], [-6.377, 0.0, -2.277], [-7.971, 2.761, -2.277], [-3.188, 0.0, -2.277], [-4.783, 2.761, -2.277], [-6.377, 5.522, -2.277], [0.0, 0.0, -2.277], [-1.594, 2.761, -2.277], [-3.188, 5.522, -2.277], [-6.377, 0.0, -0.32], [-7.971, 2.761, -0.32], [-3.188, 0.0, -0.32], [-4.783, 2.761, -0.32], [-6.377, 5.522, -0.32], [0.0, 0.0, -0.32], [-1.594, 2.761, -0.32], [-3.188, 5.522, -0.32], [-7.971, -0.92, 0.32], [-1.594, 4.602, 0.32], [-4.783, -0.92, 0.32], [-6.377, 1.841, 0.32], [-7.971, 4.602, 0.32], [-3.188, 7.363, 0.32], [-3.188, 1.841, 0.32], [-4.783, 4.602, 0.32], [-7.971, -0.92, 2.277], [-1.594, 4.602, 2.277], [-4.783, -0.92, 2.277], [-6.377, 1.841, 2.277], [-7.971, 4.602, 2.277], [-3.188, 7.363, 2.277], [-3.188, 1.841, 2.277], [-4.783, 4.602, 2.277], [-6.377, 0.0, 2.917], [-7.971, 2.761, 2.917], [-3.188, 0.0, 2.917], [-4.783, 2.761, 2.917], [-6.377, 5.522, 2.917], [0.0, 0.0, 2.917], [-1.594, 2.761, 2.917], [-3.188, 5.522, 2.917], [-6.368, -0.009, 4.876], [-7.968, 2.747, 4.871], [-3.202, -0.015, 4.884], [-4.78, 2.771, 4.872], [-6.382, 5.514, 4.86], [-0.0, -0.004, 4.876], [-1.594, 2.744, 4.876], [-3.18, 5.531, 4.876], [-7.958, -0.927, 5.505], [-1.593, 4.587, 5.494], [-4.793, -0.954, 5.538], [-6.366, 1.833, 5.493], [-7.964, 4.592, 5.501], [-3.192, 7.373, 5.517], [-3.2, 1.829, 5.495], [-4.786, 4.623, 5.5], [-4.772, 4.661, 7.442], [-4.811, -0.99, 7.498], [-3.219, 1.824, 7.455], [-7.95, 2.728, 8.055], [-6.352, 0.004, 8.118], [-3.202, 7.394, 7.497], [-6.34, 1.838, 7.45], [-7.973, 4.562, 7.44], [-1.611, 2.688, 8.051], [-1.589, 4.556, 7.456], [-3.175, 5.541, 8.069], [-4.771, 2.847, 8.038], [-3.244, -0.022, 8.114], [-7.947, -0.936, 7.474], [-1.559, 8.249, 8.084], [-6.401, 5.459, 8.31], [-3.665, 0.115, 9.999], [-2.835, 5.561, 9.983], [-1.522, 4.326, 10.497], [-4.914, 3.213, 10.013], [-7.912, -0.989, 10.632], [-1.571, 2.517, 10.03], [0.139, -0.002, 10.042], [-6.596, 3.841, 10.597], [-4.909, 1.43, 10.512], [-7.966, 2.654, 10.03], [-6.349, 0.096, 10.137], [-2.454, 0.968, 11.164], [-4.631, -1.011, 11.256], [-4.117, 4.749, 11.113], [-2.141, 6.882, 11.156], [-7.191, 1.46, 11.418], [-8.058, 5.566, 11.458], [-4.104, 7.015, 12.533], [-5.948, 5.263, 12.575], [-3.287, 2.861, 12.596], [-6.796, -0.598, 12.695], [-7.737, 3.524, 12.692], [-1.516, 4.617, 12.652], [-0.659, 0.504, 12.707], [-5.035, 1.104, 12.692], [-5.486, 3.186, 13.773], [-3.718, 4.936, 13.744], [-1.916, 6.67, 13.817], [-1.097, 2.568, 13.799], [-2.853, 0.796, 13.789], [-4.648, -0.946, 13.838], [-8.061, 5.61, 13.886], [-7.273, 1.479, 13.9], [-7.676, 3.546, 15.116], [-4.079, 7.005, 15.065], [-6.865, -0.591, 15.119], [-3.296, 2.869, 15.067], [-5.862, 5.267, 15.071], [-0.698, 0.458, 15.114], [-5.082, 1.127, 15.111], [-1.505, 4.609, 15.102], [-3.685, 4.935, 16.315], [-8.063, 5.621, 16.345], [-2.892, 0.792, 16.32], [-7.277, 1.479, 16.352], [-4.669, -0.941, 16.291], [-1.106, 2.528, 16.256], [-5.474, 3.204, 16.248], [-1.901, 6.664, 16.29], [-5.866, 5.272, 17.532], [-0.706, 0.451, 17.546], [-5.08, 1.14, 17.55], [-1.5, 4.583, 17.551], [-4.082, 7.004, 17.563], [-6.881, -0.59, 17.561], [-3.291, 2.863, 17.56], [-7.668, 3.548, 17.561], [-1.893, 6.648, 18.777], [-4.682, -0.927, 18.772], [-1.099, 2.505, 18.794], [-5.481, 3.218, 18.79], [-2.889, 0.802, 18.845], [-7.275, 1.479, 18.85], [-3.689, 4.922, 18.842], [-8.07, 5.62, 18.788]]}}, {"contact_face": "(101)", "contact_strains_percent": [-0.1, -4.6], "area_angstrom2": 52.8, "formula": "Ga54N53Ni44V17", "electron_barrier_eV": 0.69, "hole_barrier_eV": 2.46, "interface_energy_J_per_m2": 1.58, "rough_electron_barrier_at_the_opposite_face_eV": 0.73, "k_mesh": [4, 4, 1], "largest_force_eV_per_angstrom": 0.085, "relaxation_settled": true, "thickest_mixed_layer_angstrom": 0.7, "contact_atoms": 61, "contact_atoms_over_3.6_angstrom_from_the_semiconductors": 32, "structure_from_the_learned_potential": {"lattice_angstrom": [[-6.377, 0.0, 0.0], [1.594, -8.284, 0.0], [-2.435, 3.924, 36.032]], "species": ["Ni", "Ni", "Ni", "Ni", "Ni", "Ni", "Ni", "Ni", "V", "V", "V", "V", "Ni", "Ni", "Ni", "Ni", "Ni", "Ni", "Ni", "Ga", "Ga", "Ga", "Ga", "Ga", "Ga", "N", "N", "N", "N", "N", "N", "Ga", "Ga", "Ga", "Ga", "Ga", "Ga", "N", "N", "N", "N", "N", "N", "Ga", "Ga", "Ga", "Ga", "Ga", "Ga", "N", "N", "N", "N", "N", "N", "Ga", "Ga", "Ga", "Ga", "Ga", "Ga", "N", "N", "N", "N", "N", "N", "Ga", "Ga", "Ga", "Ga", "Ga", "Ga", "N", "N", "N", "N", "N", "N", "Ga", "Ga", "Ga", "Ga", "Ga", "Ga", "N", "N", "N", "N", "N", "N", "Ga", "Ga", "Ga", "Ga", "Ga", "Ga", "N", "N", "N", "N", "N", "N", "Ga", "Ga", "Ga", "Ga", "Ga", "Ga", "N", "Ga", "N", "N", "Ga", "Ga", "N", "Ga", "N", "Ga", "Ga", "N", "V", "N", "N", "Ni", "N", "N", "V", "N", "V", "V", "V", "Ni", "Ni", "Ni", "Ni", "Ni", "Ni", "Ni", "Ni", "Ni", "Ni", "Ni", "Ni", "V", "V", "V", "V", "Ni", "Ni", "Ni", "Ni", "Ni", "Ni", "Ni", "Ni", "Ni", "Ni", "Ni", "Ni", "V", "V", "V", "V", "Ni", "Ni", "Ni", "Ni"], "cartesian_positions_angstrom": [[-5.819, -1.559, -16.959], [-2.228, -3.665, -16.959], [-4.967, -5.674, -16.908], [-1.329, -7.795, -16.85], [-3.59, -1.787, -16.326], [1.011, -7.951, -16.179], [0.028, -3.781, -16.153], [-2.73, -5.911, -16.112], [-1.41, -1.894, -15.488], [-0.415, -6.043, -15.348], [-4.071, -3.953, -15.325], [-3.065, -8.227, -15.254], [-1.842, -4.223, -14.477], [-5.737, -1.875, -14.409], [-4.593, -6.393, -14.429], [-0.121, -8.172, -14.113], [-3.206, -2.009, -13.999], [-2.156, -6.643, -13.843], [0.575, -4.23, -13.828], [-4.508, -8.222, -12.781], [-1.287, -2.648, -12.751], [-3.482, -5.088, -12.728], [-0.152, -6.034, -12.645], [-3.33, -0.224, -12.502], [-4.751, -2.706, -12.436], [-4.731, -8.271, -10.773], [-3.23, -5.446, -10.768], [-1.53, -2.744, -10.761], [-0.031, -5.599, -10.727], [-3.204, -0.029, -10.602], [-4.779, -2.751, -10.549], [-4.777, -6.436, -10.076], [-1.545, -0.911, -10.07], [-1.656, -6.436, -10.074], [-0.005, -3.739, -10.064], [-3.132, -3.647, -10.033], [-4.805, -0.908, -9.958], [-4.78, -6.441, -8.131], [-1.575, -0.917, -8.123], [-1.613, -6.439, -8.127], [-0.001, -3.7, -8.119], [-3.164, -3.673, -8.102], [-4.792, -0.916, -8.049], [-0.008, -5.532, -7.466], [-1.583, -8.28, -7.46], [-4.781, -2.774, -7.456], [-3.191, -5.517, -7.454], [-1.575, -2.755, -7.45], [1.59, -8.269, -7.434], [-3.19, -5.522, -5.513], [-4.782, -2.766, -5.513], [-0.002, -5.527, -5.521], [-1.588, -2.758, -5.51], [-3.182, 0.001, -5.516], [-0.002, 0.005, -5.501], [-4.784, -6.438, -4.861], [0.003, -3.685, -4.864], [-1.594, -6.444, -4.865], [-3.185, -3.68, -4.865], [-4.779, -0.921, -4.868], [-1.593, -0.919, -4.86], [-4.783, -6.443, -2.917], [0.0, -3.682, -2.917], [-1.594, -6.443, -2.917], [-3.188, -3.682, -2.917], [-4.783, -0.92, -2.917], [-1.594, -0.92, -2.917], [-3.188, -5.522, -2.277], [-4.783, -2.761, -2.277], [0.0, -5.522, -2.277], [-1.594, -2.761, -2.277], [-3.188, 0.0, -2.277], [0.0, 0.0, -2.277], [-3.188, -5.522, -0.32], [-4.783, -2.761, -0.32], [0.0, -5.522, -0.32], [-1.594, -2.761, -0.32], [-3.188, 0.0, -0.32], [0.0, 0.0, -0.32], [-4.783, -6.443, 0.32], [0.0, -3.682, 0.32], [-1.594, -6.443, 0.32], [-3.188, -3.682, 0.32], [-4.783, -0.92, 0.32], [-1.594, -0.92, 0.32], [-4.783, -6.443, 2.277], [0.0, -3.682, 2.277], [-1.594, -6.443, 2.277], [-3.188, -3.682, 2.277], [-4.783, -0.92, 2.277], [-1.594, -0.92, 2.277], [-3.188, -5.522, 2.917], [-4.783, -2.761, 2.917], [0.0, -5.522, 2.917], [-1.594, -2.761, 2.917], [-3.188, 0.0, 2.917], [0.0, 0.0, 2.917], [-3.194, -5.524, 4.869], [-4.79, -2.765, 4.9], [-0.0, -5.524, 4.884], [-1.596, -2.77, 4.897], [-3.18, 0.001, 4.87], [-0.004, 0.011, 4.878], [-4.779, -6.43, 5.522], [-0.007, -3.698, 5.515], [-1.603, -6.438, 5.494], [-3.192, -3.701, 5.505], [-4.78, -0.902, 5.471], [-1.59, -0.921, 5.494], [-4.776, -6.425, 7.48], [-0.026, -5.613, 8.184], [-4.773, -0.88, 7.426], [-1.58, -0.932, 7.466], [-4.784, -2.701, 7.978], [-3.172, -5.554, 8.269], [-0.013, -3.7, 7.546], [-4.772, -8.258, 8.072], [-1.616, -6.449, 7.429], [-1.638, -2.77, 8.07], [-3.165, 0.009, 8.074], [-3.209, -3.704, 7.486], [0.18, -3.872, 10.242], [-4.767, -8.198, 10.023], [-1.468, -8.21, 10.033], [-1.028, -6.321, 10.338], [-4.943, -2.478, 9.947], [-1.671, -2.906, 10.073], [-3.495, -3.331, 10.74], [-4.785, -4.836, 11.044], [-0.93, -1.342, 10.85], [1.014, -6.632, 11.069], [-3.038, -8.109, 10.919], [-3.164, -5.636, 10.749], [-1.482, -4.176, 11.862], [-2.357, 0.025, 11.956], [-5.219, -2.002, 11.884], [-5.569, -4.327, 12.671], [-2.905, -2.257, 12.716], [-2.108, -6.397, 12.699], [-0.118, -0.16, 12.814], [-0.603, -2.45, 13.476], [-4.219, -0.365, 13.469], [0.189, -6.583, 13.491], [-3.324, -4.482, 13.508], [-3.904, -6.731, 14.213], [-1.105, -4.701, 14.239], [-4.707, -2.635, 14.286], [-1.935, -0.573, 14.305], [-5.223, -4.9, 15.06], [-6.027, -0.772, 15.121], [-2.422, -2.832, 15.112], [-1.658, -6.988, 15.086], [-2.958, -5.101, 15.858], [-3.76, -0.969, 15.89], [-0.151, -3.037, 15.895], [0.616, -7.179, 15.867], [-4.237, -3.244, 16.71], [-3.491, -7.382, 16.661], [-1.487, -1.18, 16.705], [-0.688, -5.304, 16.666], [-5.588, -1.39, 17.486], [-4.811, -5.509, 17.418], [-1.214, -7.584, 17.466], [-1.957, -3.436, 17.509], [0.339, -3.65, 18.311], [1.032, -7.806, 18.253], [-3.314, -1.588, 18.304], [-2.535, -5.711, 18.217]]}, "structure_relaxed_in_r2scan": {"lattice_angstrom": [[-6.377, 0.0, 0.0], [1.594, -8.284, 0.0], [-2.474, 3.92, 36.028]], "species": ["Ni", "Ni", "Ni", "Ni", "Ni", "Ni", "Ni", "Ni", "V", "V", "V", "V", "Ni", "Ni", "Ni", "Ni", "Ni", "Ni", "Ni", "Ga", "Ga", "Ga", "Ga", "Ga", "Ga", "N", "N", "N", "N", "N", "N", "Ga", "Ga", "Ga", "Ga", "Ga", "Ga", "N", "N", "N", "N", "N", "N", "Ga", "Ga", "Ga", "Ga", "Ga", "Ga", "N", "N", "N", "N", "N", "N", "Ga", "Ga", "Ga", "Ga", "Ga", "Ga", "N", "N", "N", "N", "N", "N", "Ga", "Ga", "Ga", "Ga", "Ga", "Ga", "N", "N", "N", "N", "N", "N", "Ga", "Ga", "Ga", "Ga", "Ga", "Ga", "N", "N", "N", "N", "N", "N", "Ga", "Ga", "Ga", "Ga", "Ga", "Ga", "N", "N", "N", "N", "N", "N", "Ga", "Ga", "Ga", "Ga", "Ga", "Ga", "N", "Ga", "N", "N", "Ga", "Ga", "N", "Ga", "N", "Ga", "Ga", "N", "V", "N", "N", "Ni", "N", "N", "V", "N", "V", "V", "V", "Ni", "Ni", "Ni", "Ni", "Ni", "Ni", "Ni", "Ni", "Ni", "Ni", "Ni", "Ni", "V", "V", "V", "V", "Ni", "Ni", "Ni", "Ni", "Ni", "Ni", "Ni", "Ni", "Ni", "Ni", "Ni", "Ni", "V", "V", "V", "V", "Ni", "Ni", "Ni", "Ni"], "cartesian_positions_angstrom": [[-5.792, -1.538, -16.934], [-2.187, -3.64, -16.935], [-4.951, -5.656, -16.897], [-1.321, -7.772, -16.785], [-3.562, -1.784, -16.261], [1.014, -7.918, -16.136], [0.052, -3.766, -16.141], [-2.721, -5.878, -16.086], [-1.327, -1.818, -15.407], [-0.412, -6.001, -15.32], [-4.032, -3.948, -15.315], [-3.101, -8.2, -15.255], [-1.832, -4.24, -14.423], [-5.583, -1.911, -14.445], [-4.612, -6.388, -14.374], [-0.239, -8.105, -14.12], [-3.098, -2.039, -13.946], [-2.191, -6.639, -13.818], [0.585, -4.22, -13.81], [-4.562, -8.277, -12.831], [-1.211, -2.69, -12.723], [-3.51, -5.066, -12.725], [-0.191, -5.987, -12.648], [-3.422, -0.257, -12.502], [-4.716, -2.689, -12.424], [-4.756, -8.282, -10.78], [-3.24, -5.449, -10.756], [-1.522, -2.755, -10.736], [-0.047, -5.604, -10.72], [-3.224, -0.032, -10.595], [-4.779, -2.758, -10.529], [-4.79, -6.449, -10.099], [-1.563, -0.915, -10.086], [-1.67, -6.445, -10.084], [0.001, -3.747, -10.061], [-3.131, -3.649, -10.036], [-4.825, -0.912, -9.965], [-4.787, -6.447, -8.129], [-1.585, -0.922, -8.115], [-1.621, -6.444, -8.118], [-0.003, -3.707, -8.101], [-3.168, -3.677, -8.088], [-4.803, -0.921, -8.04], [-0.014, -5.541, -7.474], [-1.593, -8.285, -7.47], [-4.785, -2.779, -7.463], [-3.199, -5.524, -7.463], [-1.579, -2.76, -7.456], [1.58, -8.274, -7.442], [-3.194, -5.523, -5.51], [-4.784, -2.767, -5.508], [-0.005, -5.528, -5.516], [-1.591, -2.758, -5.505], [-3.187, -0.0, -5.513], [-0.006, 0.005, -5.497], [-4.787, -6.439, -4.866], [0.0, -3.686, -4.871], [-1.598, -6.445, -4.872], [-3.188, -3.681, -4.871], [-4.783, -0.922, -4.875], [-1.597, -0.919, -4.866], [-4.783, -6.443, -2.917], [0.0, -3.682, -2.917], [-1.594, -6.443, -2.917], [-3.188, -3.682, -2.917], [-4.783, -0.92, -2.917], [-1.594, -0.92, -2.917], [-3.188, -5.522, -2.277], [-4.783, -2.761, -2.277], [0.0, -5.522, -2.277], [-1.594, -2.761, -2.277], [-3.188, 0.0, -2.277], [0.0, 0.0, -2.277], [-3.188, -5.522, -0.32], [-4.783, -2.761, -0.32], [0.0, -5.522, -0.32], [-1.594, -2.761, -0.32], [-3.188, 0.0, -0.32], [0.0, 0.0, -0.32], [-4.783, -6.443, 0.32], [0.0, -3.682, 0.32], [-1.594, -6.443, 0.32], [-3.188, -3.682, 0.32], [-4.783, -0.92, 0.32], [-1.594, -0.92, 0.32], [-4.783, -6.443, 2.277], [0.0, -3.682, 2.277], [-1.594, -6.443, 2.277], [-3.188, -3.682, 2.277], [-4.783, -0.92, 2.277], [-1.594, -0.92, 2.277], [-3.188, -5.522, 2.917], [-4.783, -2.761, 2.917], [0.0, -5.522, 2.917], [-1.594, -2.761, 2.917], [-3.188, 0.0, 2.917], [0.0, 0.0, 2.917], [-3.195, -5.518, 4.862], [-4.791, -2.761, 4.886], [0.001, -5.52, 4.871], [-1.595, -2.769, 4.887], [-3.179, 0.001, 4.861], [-0.001, 0.013, 4.87], [-4.78, -6.427, 5.53], [-0.004, -3.698, 5.527], [-1.602, -6.434, 5.497], [-3.197, -3.694, 5.518], [-4.779, -0.902, 5.482], [-1.587, -0.919, 5.499], [-4.779, -6.422, 7.477], [-0.034, -5.614, 8.208], [-4.768, -0.877, 7.432], [-1.572, -0.93, 7.46], [-4.794, -2.694, 8.024], [-3.169, -5.549, 8.26], [-0.006, -3.701, 7.528], [-4.77, -8.25, 8.074], [-1.616, -6.448, 7.419], [-1.628, -2.774, 8.071], [-3.155, 0.013, 8.073], [-3.218, -3.69, 7.486], [0.208, -3.948, 10.311], [-4.766, -8.204, 10.024], [-1.468, -8.17, 10.017], [-0.952, -6.364, 10.362], [-4.987, -2.46, 10.0], [-1.677, -2.857, 10.05], [-3.462, -3.302, 10.746], [-4.715, -4.852, 10.998], [-0.888, -1.352, 10.854], [1.14, -6.651, 11.18], [-3.024, -8.182, 10.907], [-3.084, -5.613, 10.696], [-1.425, -4.139, 11.879], [-2.355, -0.014, 11.908], [-5.209, -2.006, 11.886], [-5.535, -4.36, 12.666], [-2.884, -2.28, 12.736], [-2.131, -6.416, 12.681], [-0.117, -0.178, 12.846], [-0.582, -2.47, 13.509], [-4.218, -0.378, 13.477], [0.171, -6.587, 13.476], [-3.296, -4.504, 13.52], [-3.911, -6.736, 14.216], [-1.089, -4.712, 14.257], [-4.687, -2.658, 14.295], [-1.938, -0.577, 14.302], [-5.217, -4.902, 15.074], [-6.022, -0.78, 15.138], [-2.419, -2.831, 15.133], [-1.67, -6.986, 15.084], [-2.963, -5.095, 15.884], [-3.767, -0.964, 15.907], [-0.156, -3.041, 15.915], [0.609, -7.178, 15.871], [-4.247, -3.234, 16.728], [-3.501, -7.373, 16.677], [-1.492, -1.177, 16.722], [-0.693, -5.314, 16.693], [-5.601, -1.362, 17.518], [-4.817, -5.485, 17.46], [-1.229, -7.579, 17.476], [-1.974, -3.444, 17.534], [0.319, -3.619, 18.332], [1.026, -7.778, 18.275], [-3.329, -1.58, 18.326], [-2.552, -5.695, 18.267]]}}], "notes_on_the_results": {"known_limit": "This design's search didn't favour stoichiometric faces.", "notes": ["the chemical potentials given are in the middle of the range that the two crystals allow; the search could add or remove atoms at those, as if from a reservoir, and the interface energy includes what that gained; had the two crystals been their only source, with pure elements left over, the same cells would give about 1.8 J/m², or less if those elements reacted in turn"]}, "run_times": ["structure search with the learned potential PET-MAD, 2 runs (168 to 224 atoms): 1,439 to 1,511 s each on 16 vCPUs (AMD EPYC).", "r²SCAN relaxation in our DFT code, 2 runs (168 to 224 atoms): 394 to 412 s each on 16 vCPUs (AMD EPYC, Intel Xeon).", "r²SCAN single point in our DFT code (224 atoms): 738 s on 60 vCPUs (AMD EPYC).", "r²SCAN single point in our DFT code (168 atoms): 228 s on 16 vCPUs (AMD EPYC)."]}